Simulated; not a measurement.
{"formula": "NbRh5Si", "space_group": "P4/mmm", "property": "optical response and colour of a metal", "method": {"name": "r²SCAN", "program": "dft", "known_error": "In our tests on 21 metals, its reflectance near 633 nm missed the measured one by 4 percentage points in the median, but by 19 to 28 in copper, TiN and AuAl₂, and in an earlier test by 38 in VN."}, "notes": ["The spectrum is that of independent particles, without local fields or spin–orbit coupling. The free electrons' damping isn't calculated, but taken as 0.1 eV. The transitions between bands are smeared by 0.1 eV, and their lifetimes, which would smooth peaks and dips, are left out.", "A reflectance is a flat surface's at normal incidence, and the colour is that of its mirror reflection in daylight. They and ε are means over polarisations. The film is free-standing and has that mean ε, and the sunlight is AM1.5G. The sphere is far smaller than the wavelength, and a value for a range is a mean over photon energy. The dip is the lowest clear local minimum from 390 to 750 nm, and its place is only rough.", "The lowest plasmon is taken as the first energy at which ε₁ rises through zero with an ε₂ under 2, or under 5 if that zero is sharp. The strongest peak of energy loss can lie far higher. Over 8 eV ε₁ often grazes zero, so the plasmon can be many eV wide, and another zero could have counted. Its energy hasn't been tested against measurement."], "values": {"unscreened_plasma_energy_of_free_electrons_eV": 5.01, "polarisation_of_plasmon_and_onset": "none, as they are those of the mean ε", "lowest_plasmon_eV": 22.38, "interband_onset_eV": null, "reflectance_percent": {"450 nm": 63, "550 nm": 56, "633 nm": 53, "650 nm": 53}, "permittivity_at_633_nm": {"ε1": 10, "ε2": 26}, "dip_in_reflectance": {"wavelength_nm": 690, "reflectance_percent": 52}, "interband_ε2": {"0.5 eV": 71, "0.75 eV": 43, "1 eV": 36, "1.25 eV": 30, "1.5 eV": 26, "2 eV": 25, "3 eV": 29, "5 eV": 8.4}, "colour_CIELAB": {"L*": 79, "a*": 0, "b*": -7, "C*": 7}, "sunlight_absorbed_by_an_opaque_piece_percent": 39, "daylight_through_a_10_nm_film_percent": 14, "width_of_hyperbolic_range_eV": 0.0, "absorption_of_a_small_sphere_in_water_um2_per_um3": {"400 to 700 nm": 7.8, "700 to 1350 nm": 4.7}, "mean_interband_ε2_from_800_to_2500_nm": 39}, "structure": {"cell": {"a": 3.919, "c": 6.59}, "sites": [["Nb", "1a", 0, 0, 0], ["Rh", "1c", 0.5, 0.5, 0], ["Rh", "4i", 0, 0.5, 0.2872], ["Si", "1d", 0.5, 0.5, 0.5]], "relaxed_in": "r²SCAN", "starting_structure": "a calculated one from the Alexandria database"}, "ground_state": {"method": "r²SCAN", "program": "dft", "energy_above_hull_meV_per_atom": 33, "magnetic_order": "none"}, "notes_on_the_results": {"notes": ["The free electrons' plasma energy is 5.01 eV (5.0 across c and 5.1 along c). The mean ε₁ first rises through zero at 1.31 eV, but with an ε₂ of 30 that is too damped to count as a plasmon. The lowest zero that is sharp, or has little loss, is the plasmon at 22.38 eV.", "Up to 8 eV, the mean ε₂ of the transitions between bands has a local peak of 39 at 2.6 eV. It is already over 1 at 0.3 eV, the lowest energy that is looked at, so no onset is given. A clear window, in which it stays under 1 just above the plasmon, is looked for only where the plasmon lies under 5 eV.", "At 633 nm, depending on the polarisation, it reflects 56% across c and 48% along c, a contrast of 8 points.", "The absorption of a small sphere of it in water has no strong, clear peak between 0.5 and 5 eV, but rises to 58 μm² per μm³ by 5 eV. The sphere's plasmon needs ε₁ near −3.5 and a small ε₂.", "From 0.77 eV to 1.62 eV, ε₁ is negative for one polarisation and positive for another, and that is the widest of several such stretches. But to count as hyperbolic it has to be larger in size than ε₂ in both, and no such range is 0.05 eV wide. Within that stretch it comes nearest at 1.53 eV, where ε is 6.8 + 31i across c and −3.9 + 17i along c."]}, "run_times": {"this_property": ["r²SCAN single point with independent-particle optics (7 atoms, 576 k-points, 115 bands, k·p interpolation between the k-points): 76 s on 4 vCPUs (Intel Xeon)."]}}